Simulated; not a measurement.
{"material": "amorphous SiO₂/largely crystalline HfO₂ with an oxide layer of 50% C and 50% Dy", "family": "dipole layers between amorphous silica and largely crystalline hafnia", "design": {"dopant": "Dy", "codopant": "C", "share": 50}, "added_cations_1e14_per_cm2": {"C": 3.63, "Dy": 3.63}, "method": "Learned potentials made this structure. NEP89 quenched the two films, and PET-MAD relaxed them, and then, with every mass set to 25 u, melted the middle of the stack at 5000 K, held it at 3200 K for 4.5 ps, cooled it to 1400 K in 9 ps and then to 100 K, and relaxed it. r²SCAN in our DFT code at 500 eV (PAW, Γ point, dipole correction) then relaxed it for up to 12 steps, towards 0.12 eV/Å. Atoms tagged 0 stayed where the potentials put them, and those tagged 2 moved as one body. The undoped stacks' and crystalline oxides' values were calculated beforehand in our DFT code, with the same PAW files. A threshold shift is the vacuum step of a blank, which is the same stack with a layer of HfO₂, less this stack's. The learned potential is poor for open 4f shells, so it melted Y in place of Dy, and only the DFT relaxation tells the two apart. There Dy is trivalent, with its 4f electrons held in the core, so their levels are left out of the gap. In trials with C alone, no chain of bonds joined the silica to the hafnia in 12 of 16 cells. The shift of such a cell is that of two separate faces with the oxide between them, and not of a bonded gate stack. About half of the carbon was free CO₂.", "check_against_measurements": "This method missed its check: for six elements, differences between mean shifts were 0.32 V off, where 0.25 was allowed and predicting no change gives 0.44. That supports a large change's direction, and not its size. The other quantities are unchecked. No measured shift was compared for C. Measured with Dy alone, in other stacks: about −0.25 V from a 1 nm cap, of which an unknown share reached the interface (Van Elshocht et al., Journal of Vacuum Science and Technology B 27, 209, 2009).", "limits": "There is no silicon channel, gate metal or fixed charge, and the layer was put at the interface by hand. The potentials have no explicit long-range electrostatics. PET-MAD's energies favour large dipoles more than r²SCAN's do, so it probably exaggerates differences between layers. The slab's free faces can set its gap. The melt's height is fixed by an assumed volume for each oxide, which the added thickness mostly repeats.", "note": "This is one small glass. Its step scatters from glass to glass by 0.6 to 1.2 V, depending on the layer, so only the mean of many is a prediction. A state's shares are as our DFT code divides it among the atoms, and another division would give other shares.", "caution": "Some of these results are doubtful; see the notes after them.", "zero_of_the_shifts": "The blank only adds HfO₂ to HfO₂, which should shift nothing, yet its vacuum step lies 0.26 ± 0.05 V from that of the stack with no layer, for an unknown cause. So the zero of these shifts is unsure by about that much, and those from the blank were mostly more negative than the measured ones.", "threshold_shift_of_all_cells_V": {"mean": -0.302, "standard_error": 0.087, "cells": 124, "mean_from_the_stack_with_no_layer": -0.033}, "r2SCAN": {"vacuum_step_hafnia_less_silica_eV": -1.602, "slab_gap_eV": 3.69, "highest_filled_state_shares": {"Si": 0.05, "O": 0.95, "Hf": 0.0, "Dy": 0.0, "C": 0.0}, "lowest_empty_state_shares": {"Si": 0.0, "O": 0.41, "Hf": 0.31, "Dy": 0.0, "C": 0.28}, "threshold_shift_V": -0.48, "largest_force_left_eV_per_angstrom": 0.074, "dopants": {"C": {"effective_coordination_number": 2.71, "oxygen_bond_angstrom": 1.25, "share_of_its_oxygens_on_Si": 0.27, "share_of_its_oxygens_on_Hf": 0.36}, "Dy": {"effective_coordination_number": 5.1, "oxygen_bond_angstrom": 2.226, "share_of_its_oxygens_on_Si": 0.41, "share_of_its_oxygens_on_Hf": 0.68}}, "Si_O_Si_bridges": 41, "oxygens_on_one_Si": 15, "O_O_bonds": 0}, "structure_from_the_learned_potentials": {"cell_angstrom": [10.5, 10.5, 30.0], "elements": "Si Si Si O O Si O Si O O O O O Si O Si O Si O O O Si O O Si O O O O O Si Si Si O Si Si O Si O O O O Si O Si O O O O O Si Si O O O Si Si O O O Si O O Si O O O O O O O O Hf O O O Hf O O O O O O O O O O O Hf Hf O O O O Hf O Hf Hf Hf Hf Hf O O O O Hf O Hf O Hf Hf O O O O Hf O O Hf O Hf Hf Hf O O Hf Hf O Hf Hf O O O O Hf O O O O O O O O O Dy Dy O O C O O O C O O O C O Dy O Dy C O O O O", "tags": "1000001001111010101000100000111111001100000110100011111111101111011010001222122122122221111112211121212112121222112111222112211122122121112212211111111111111111111111", "positions_angstrom": [[4.042, 7.85, 11.515], [4.351, 6.326, 8.981], [2.448, 8.462, 8.132], [2.838, 4.144, 6.292], [7.627, 9.33, 5.434], [5.653, 1.527, 7.881], [5.076, 0.804, 9.231], [7.677, 0.293, 6.128], [6.146, 0.677, 6.562], [2.038, 3.45, 18.55], [9.575, 6.568, 12.202], [6.584, 3.395, 13.854], [3.961, 6.5, 10.548], [7.079, 5.138, 6.234], [8.989, 2.908, 14.73], [1.261, 4.443, 6.542], [1.507, 3.556, 10.541], [0.442, 7.311, 6.483], [3.995, 9.336, 10.879], [1.574, 8.473, 6.748], [0.241, 3.421, 5.74], [9.214, 2.897, 6.057], [6.687, 8.926, 15.268], [8.537, 1.519, 5.398], [8.112, 7.9, 6.064], [5.745, 7.101, 8.822], [7.882, 7.853, 7.685], [10.353, 6.924, 7.933], [9.5, 4.484, 10.438], [9.248, 9.931, 12.009], [0.271, 7.414, 9.499], [9.644, 8.303, 12.224], [8.609, 5.634, 11.315], [0.964, 6.06, 10.128], [7.291, 6.694, 8.674], [4.309, 4.074, 6.97], [8.343, 1.883, 12.369], [8.276, 8.458, 15.166], [3.362, 9.729, 8.48], [4.557, 2.524, 7.283], [8.149, 4.062, 5.673], [8.451, 0.153, 7.546], [8.473, 1.536, 8.415], [9.821, 8.199, 10.507], [3.769, 0.033, 9.793], [7.405, 5.312, 7.826], [1.469, 8.475, 9.386], [3.285, 7.091, 8.046], [7.002, 2.208, 8.484], [9.685, 7.836, 5.63], [7.769, 2.291, 13.837], [1.75, 2.413, 17.318], [7.916, 6.493, 10.113], [2.677, 2.616, 12.514], [0.392, 1.424, 11.669], [9.343, 0.94, 11.482], [6.257, 4.932, 13.463], [9.0, 1.188, 9.902], [2.659, 1.076, 10.327], [4.376, 4.826, 8.405], [1.809, 2.071, 11.3], [7.386, 5.172, 12.27], [4.731, 5.034, 12.947], [0.498, 4.555, 9.724], [0.984, 4.418, 8.161], [7.162, 1.041, 14.639], [6.262, 5.946, 14.8], [9.368, 2.627, 7.655], [8.924, 9.605, 16.135], [7.318, 6.586, 5.5], [1.026, 5.926, 5.904], [5.529, 4.662, 6.045], [1.427, 9.998, 20.386], [3.907, 6.362, 22.78], [6.394, 1.116, 24.539], [3.907, 9.862, 22.781], [6.339, 2.711, 20.486], [6.436, 6.363, 22.582], [1.189, 6.358, 22.603], [5.423, 4.558, 20.968], [6.393, 4.614, 24.536], [3.594, 1.109, 24.6], [5.318, 1.018, 20.918], [8.834, 8.11, 24.602], [1.148, 4.609, 24.559], [6.394, 8.119, 24.532], [9.163, 2.856, 22.788], [8.783, 8.276, 13.681], [6.908, 9.852, 20.444], [4.391, 7.945, 18.84], [7.846, 8.165, 20.91], [8.433, 7.145, 16.146], [5.536, 9.65, 19.028], [6.436, 9.87, 22.578], [2.446, 6.36, 24.182], [8.122, 9.893, 18.711], [1.212, 6.372, 20.318], [9.131, 3.357, 16.588], [10.281, 1.107, 23.082], [9.328, 0.98, 18.924], [7.687, 9.861, 24.167], [3.025, 9.461, 19.257], [1.19, 9.861, 22.602], [2.292, 4.566, 20.828], [9.662, 3.261, 19.364], [2.445, 2.858, 24.182], [7.728, 6.974, 18.64], [10.278, 4.607, 23.085], [5.513, 6.026, 18.817], [7.686, 6.36, 24.169], [2.445, 9.86, 24.183], [9.163, 9.858, 22.786], [0.044, 1.166, 20.831], [2.597, 1.336, 20.286], [6.438, 2.859, 22.58], [1.367, 2.835, 20.459], [0.165, 2.049, 17.418], [8.165, 1.729, 17.369], [7.686, 2.857, 24.168], [3.594, 8.11, 24.599], [5.025, 4.612, 23.063], [7.083, 0.253, 16.402], [6.799, 6.525, 20.446], [1.191, 2.854, 22.6], [3.909, 2.861, 22.784], [6.788, 6.241, 17.014], [4.222, 0.777, 18.74], [0.581, 8.195, 20.928], [5.024, 8.114, 23.061], [5.026, 1.112, 23.062], [2.894, 6.679, 19.301], [1.15, 8.111, 24.56], [8.832, 4.607, 24.6], [1.066, 8.748, 16.463], [10.279, 8.11, 23.084], [8.007, 4.425, 20.328], [1.76, 4.904, 14.436], [0.067, 6.424, 18.815], [1.15, 1.111, 24.559], [8.836, 1.106, 24.601], [2.084, 3.263, 15.895], [9.164, 6.359, 22.79], [3.593, 4.611, 24.597], [5.028, 2.718, 18.981], [2.771, 4.713, 12.43], [4.929, 7.785, 14.7], [2.659, 8.434, 14.153], [5.312, 0.637, 17.059], [9.231, 4.129, 20.183], [2.493, 7.463, 12.164], [5.173, 7.833, 12.592], [10.169, 4.667, 20.918], [1.946, 8.177, 13.162], [7.832, 1.316, 20.33], [0.734, 8.537, 13.025], [0.209, 10.004, 18.832], [1.064, 9.726, 15.819], [4.947, 7.508, 16.914], [3.897, 4.628, 19.335], [0.293, 4.58, 16.08], [9.506, 8.139, 18.03], [1.353, 4.281, 15.447], [1.078, 0.186, 15.188], [7.618, 4.481, 17.089], [5.248, 7.841, 20.793], [2.717, 1.172, 17.447]]}, "structure_after_r2SCAN": {"cell_angstrom": [10.5, 10.5, 30.0], "elements": "Si Si Si O O Si O Si O O O O O Si O Si O Si O O O Si O O Si O O O O O Si Si Si O Si Si O Si O O O O Si O Si O O O O O Si Si O O O Si Si O O O Si O O Si O O O O O O O O Hf O O O Hf O O O O O O O O O O O Hf Hf O O O O Hf O Hf Hf Hf Hf Hf O O O O Hf O Hf O Hf Hf O O O O Hf O O Hf O Hf Hf Hf O O Hf Hf O Hf Hf O O O O Hf O O O O O O O O O Dy Dy O O C O O O C O O O C O Dy O Dy C O O O O", "tags": "1000001001111010101000100000111111001100000110100011111111101111011010001222122122122221111112211121212112121222112111222112211122122121112212211111111111111111111111", "positions_angstrom": [[4.069, 7.844, 11.477], [4.351, 6.326, 8.981], [2.448, 8.462, 8.132], [2.838, 4.144, 6.292], [7.627, 9.33, 5.434], [5.653, 1.527, 7.881], [5.103, 0.786, 9.224], [7.677, 0.293, 6.128], [6.146, 0.677, 6.562], [2.285, 3.182, 18.307], [9.69, 6.457, 12.126], [6.627, 3.211, 13.779], [3.968, 6.471, 10.542], [7.079, 5.138, 6.234], [9.082, 2.776, 14.598], [1.261, 4.443, 6.542], [1.599, 3.569, 10.511], [0.442, 7.311, 6.483], [4.021, 9.33, 10.859], [1.574, 8.473, 6.748], [0.241, 3.421, 5.74], [9.214, 2.897, 6.057], [6.808, 8.653, 15.262], [8.537, 1.519, 5.398], [8.112, 7.9, 6.064], [5.745, 7.101, 8.822], [7.882, 7.853, 7.685], [10.353, 6.924, 7.933], [9.553, 4.425, 10.371], [9.485, 9.89, 11.979], [0.296, 7.382, 9.476], [9.708, 8.214, 12.151], [8.675, 5.555, 11.263], [1.015, 6.048, 10.106], [7.291, 6.694, 8.674], [4.309, 4.074, 6.97], [8.366, 1.776, 12.266], [8.392, 8.224, 14.998], [3.362, 9.729, 8.48], [4.557, 2.524, 7.283], [8.149, 4.062, 5.673], [8.451, 0.153, 7.546], [8.473, 1.536, 8.415], [9.789, 8.126, 10.454], [3.794, 0.028, 9.782], [7.405, 5.312, 7.826], [1.471, 8.468, 9.388], [3.285, 7.091, 8.046], [7.002, 2.208, 8.484], [9.685, 7.836, 5.63], [7.84, 2.132, 13.752], [1.974, 2.148, 17.071], [7.907, 6.428, 10.112], [2.769, 2.616, 12.47], [0.44, 1.493, 11.635], [9.441, 0.887, 11.429], [6.357, 4.753, 13.371], [9.064, 1.134, 9.858], [2.689, 1.074, 10.298], [4.376, 4.826, 8.405], [1.873, 2.084, 11.274], [7.506, 5.008, 12.229], [4.848, 4.952, 12.847], [0.554, 4.542, 9.716], [0.984, 4.418, 8.161], [7.322, 0.837, 14.536], [6.387, 5.766, 14.695], [9.368, 2.627, 7.655], [9.131, 9.355, 15.9], [7.318, 6.586, 5.5], [1.026, 5.926, 5.904], [5.529, 4.662, 6.045], [1.667, 9.724, 20.142], [4.22, 6.073, 22.534], [6.707, 0.827, 24.293], [4.22, 9.573, 22.536], [6.614, 2.435, 20.242], [6.75, 6.074, 22.336], [1.502, 6.069, 22.358], [5.696, 4.264, 20.726], [6.706, 4.325, 24.291], [3.908, 0.82, 24.354], [5.605, 0.736, 20.681], [9.147, 7.821, 24.357], [1.462, 4.32, 24.314], [6.707, 7.83, 24.286], [9.477, 2.566, 22.542], [8.656, 8.161, 13.442], [7.155, 9.572, 20.188], [4.615, 7.672, 18.667], [8.136, 7.908, 20.65], [8.648, 6.884, 15.906], [5.776, 9.377, 18.771], [6.749, 9.58, 22.332], [2.759, 6.07, 23.937], [8.336, 9.652, 18.425], [1.453, 6.077, 20.077], [9.333, 3.154, 16.45], [10.594, 0.818, 22.837], [9.579, 0.714, 18.685], [8.0, 9.572, 23.921], [3.26, 9.191, 19.041], [1.504, 9.572, 22.356], [2.577, 4.275, 20.595], [9.886, 3.016, 19.071], [2.759, 2.569, 23.937], [7.956, 6.754, 18.399], [10.592, 4.318, 22.839], [5.768, 5.772, 18.629], [8.0, 6.071, 23.924], [2.759, 9.571, 23.938], [9.476, 9.569, 22.54], [0.314, 0.903, 20.583], [2.858, 1.059, 20.056], [6.752, 2.57, 22.334], [1.639, 2.563, 20.211], [0.394, 1.78, 17.183], [8.384, 1.506, 17.188], [8.0, 2.568, 23.923], [3.907, 7.82, 24.353], [5.338, 4.323, 22.818], [7.289, 0.011, 16.283], [7.091, 6.261, 20.208], [1.504, 2.565, 22.355], [4.222, 2.572, 22.538], [6.98, 6.005, 16.805], [4.45, 0.512, 18.507], [0.86, 7.907, 20.688], [5.337, 7.824, 22.815], [5.339, 0.823, 22.817], [3.127, 6.39, 19.083], [1.463, 7.822, 24.314], [9.146, 4.318, 24.355], [1.205, 8.408, 16.33], [10.593, 7.821, 22.839], [8.281, 4.186, 20.097], [2.005, 4.828, 14.379], [0.275, 6.132, 18.6], [1.463, 0.822, 24.314], [9.149, 0.817, 24.356], [2.284, 3.04, 15.67], [9.477, 6.07, 22.545], [3.906, 4.322, 24.352], [5.279, 2.434, 18.767], [2.873, 4.7, 12.336], [5.02, 7.583, 14.606], [2.731, 8.234, 14.136], [5.502, 0.438, 16.837], [9.495, 3.869, 19.923], [2.508, 7.464, 12.081], [5.231, 7.79, 12.513], [10.457, 4.348, 20.668], [1.979, 8.051, 13.155], [8.105, 1.036, 20.106], [0.745, 8.351, 13.104], [0.434, 9.721, 18.605], [1.211, 9.416, 15.727], [5.061, 7.203, 16.763], [4.162, 4.347, 19.095], [0.497, 4.353, 15.938], [9.729, 7.872, 17.79], [1.572, 4.102, 15.311], [1.243, -0.1, 15.135], [7.804, 4.256, 16.947], [5.547, 7.594, 20.583], [2.933, 0.906, 17.219]]}, "notes_on_the_results": {"known_limit": "Where our DFT code holds a lanthanide's 4f shell in the core, it uses pslibrary's PAW files with an added f projector. That projector was set by agreement with VASP, so a repeat in VASP isn't wholly independent. "}, "run_times": ["melt and quench of 2 cells with the learned potential PET-MAD, 64 runs (166 atoms): 3,417 to 6,874 s each on 4 vCPUs (AMD EPYC, Intel Xeon).", "r²SCAN relaxation in our DFT code, 124 runs (166 atoms): 164 to 922 s each on 16 vCPUs (AMD EPYC, Intel Xeon).", "HSE06 single point in our DFT code, 4 runs (166 atoms): 474 to 797 s each on 16 vCPUs (AMD EPYC, Intel Xeon)."]}